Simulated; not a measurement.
{"material": "amorphous SiO₂/largely crystalline HfO₂ with an oxide layer of 75% La and 25% B", "family": "dipole layers between amorphous silica and largely crystalline hafnia", "design": {"dopant": "B", "codopant": "La", "share": 75}, "added_cations_1e14_per_cm2": {"B": 1.81, "La": 5.44}, "method": "Learned potentials made this structure. NEP89 quenched the two films, and PET-MAD relaxed them, and then, with every mass set to 25 u, melted the middle of the stack at 5000 K, held it at 3200 K for 4.5 ps, cooled it to 1400 K in 9 ps and then to 100 K, and relaxed it. r²SCAN at 500 eV (PAW, Γ point, dipole correction) then relaxed it for up to 12 steps, towards 0.12 eV/Å. Atoms tagged 0 stayed where the potentials put them, and those tagged 2 moved as one body. The undoped stacks' and crystalline oxides' values were calculated beforehand in the DFT code, with the same PAW files. A threshold shift is the vacuum step of a blank, which is the same stack with a layer of HfO₂, less this stack's.", "check_against_measurements": "This method missed its check: for six elements, differences between mean shifts were 0.32 V off, where 0.25 was allowed and predicting no change gives 0.44. That supports a large change's direction, and not its size. The other quantities are unchecked.", "limits": "There is no silicon channel, gate metal or fixed charge, and the layer was put at the interface by hand. The potentials have no explicit long-range electrostatics. PET-MAD's energies favour large dipoles more than r²SCAN's do, so it probably exaggerates differences between layers. The slab's free faces can set its gap. The melt's height is fixed by an assumed volume for each oxide, which the added thickness mostly repeats.", "note": "This is one small glass. Its step scatters from glass to glass by 0.6 to 1.2 V, depending on the layer, so only the mean of many is a prediction. A state's shares are as the DFT code divides it among the atoms, and another division would give other shares.", "zero_of_the_shifts": "The blank only adds HfO₂ to HfO₂, which should shift nothing, yet its vacuum step lies 0.26 ± 0.05 V from that of the stack with no layer, for an unknown cause. So the zero of these shifts is unsure by about that much, and those from the blank were mostly more negative than the measured ones.", "threshold_shift_of_all_cells_V": {"mean": -0.609, "standard_error": 0.068, "cells": 127, "mean_from_the_stack_with_no_layer": -0.345}, "r2SCAN": {"vacuum_step_hafnia_less_silica_eV": -0.476, "slab_gap_eV": 4.38, "highest_filled_state_shares": {"Si": 0.0, "O": 0.88, "Hf": 0.01, "La": 0.1, "B": 0.0}, "lowest_empty_state_shares": {"Si": 0.0, "O": 0.45, "Hf": 0.54, "La": 0.01, "B": 0.0}, "threshold_shift_V": -1.064, "largest_force_left_eV_per_angstrom": 0.439, "dopants": {"B": {"effective_coordination_number": 2.97, "oxygen_bond_angstrom": 1.363, "share_of_its_oxygens_on_Si": 0.0, "share_of_its_oxygens_on_Hf": 0.67}, "La": {"effective_coordination_number": 5.75, "oxygen_bond_angstrom": 2.442, "share_of_its_oxygens_on_Si": 0.33, "share_of_its_oxygens_on_Hf": 0.58}}, "Si_O_Si_bridges": 45, "oxygens_on_one_Si": 6, "O_O_bonds": 0}, "structure_from_the_learned_potentials": {"cell_angstrom": [10.5, 10.5, 30.0], "elements": "Si O Si O O O O Si Si Si O Si Si O O O O O Si O O O Si Si O O Si O O Si Si O Si O O O O O Si O O Si O O O O O Si Si O O O O Si Si O O O O O O Si Si O O O O Si O Si O O O Hf Hf O Hf Hf O Hf Hf O O O O O O O O O Hf Hf Hf O O O O O O O Hf Hf Hf Hf O O O O Hf O O O Hf O O Hf O O O O O Hf O O O O O Hf O O O O Hf O Hf Hf Hf Hf O O O O O Hf La O B O La La O O B La O La O La O O O O O O", "tags": "11111001000011011001110101010110000100111000010100101100000111001011101122211121121121111122211112121112121211111212221211212212111211111211122111111111111111111111", "positions_angstrom": [[6.242, 7.208, 9.748], [8.037, 7.146, 13.482], [1.586, 4.16, 10.825], [5.145, 1.329, 10.046], [7.332, 0.396, 10.195], [4.228, 0.771, 6.275], [3.615, 0.023, 8.63], [0.112, 6.545, 10.461], [8.544, 1.323, 6.391], [1.654, 8.799, 6.895], [7.317, 7.693, 6.372], [6.32, 3.353, 6.427], [8.067, 6.493, 12.052], [7.043, 3.251, 10.276], [10.498, 6.438, 8.816], [6.717, 6.721, 11.199], [9.229, 7.092, 11.078], [3.289, 8.769, 6.726], [4.272, 9.977, 7.245], [4.741, 6.653, 9.644], [0.446, 0.747, 12.486], [3.078, 8.862, 12.25], [1.027, 1.058, 6.106], [5.742, 2.733, 9.463], [3.034, 5.487, 8.292], [3.054, 0.955, 12.749], [7.544, 6.204, 7.015], [1.33, 7.376, 11.148], [8.376, 9.32, 8.255], [3.907, 10.05, 12.941], [7.773, 3.304, 11.686], [3.107, 3.1, 7.401], [0.102, 6.146, 7.236], [7.594, 2.522, 5.842], [7.888, 10.376, 5.975], [9.12, 2.421, 11.61], [9.104, 5.886, 6.708], [1.35, 9.315, 8.437], [1.793, 1.347, 11.824], [9.719, 0.188, 10.284], [0.272, 5.04, 11.075], [2.081, 4.222, 7.936], [1.308, 1.248, 7.712], [0.946, 4.78, 6.929], [2.177, 1.953, 5.328], [1.751, 2.967, 11.883], [8.712, 1.345, 8.035], [5.836, 10.378, 10.512], [7.343, 9.203, 6.975], [6.665, 4.953, 6.434], [6.89, 2.891, 12.993], [1.139, 9.95, 5.848], [8.443, 0.137, 12.826], [3.895, 5.316, 9.65], [8.544, 0.18, 9.159], [5.803, 9.532, 7.367], [6.145, 2.661, 7.905], [0.892, 7.412, 6.587], [7.179, 6.339, 8.594], [8.151, 4.828, 12.2], [1.472, 3.612, 9.309], [9.454, 0.828, 11.801], [2.012, 0.276, 8.823], [4.918, 3.121, 5.59], [2.906, 5.125, 10.935], [10.025, 1.533, 5.746], [1.907, 0.826, 10.313], [2.03, 7.647, 12.627], [5.322, 10.244, 12.063], [3.613, 2.255, 6.101], [4.694, 3.926, 9.666], [5.936, 8.842, 9.892], [2.112, 9.679, 22.823], [9.118, 8.008, 23.953], [0.379, 5.571, 22.345], [3.84, 8.846, 20.623], [9.121, 2.7, 21.719], [7.206, 0.477, 19.537], [9.128, 4.582, 22.85], [4.111, 5.817, 18.269], [5.655, 8.021, 20.196], [7.369, 6.763, 24.081], [0.614, 0.87, 17.645], [7.415, 1.154, 21.494], [5.616, 1.616, 23.527], [9.202, 4.078, 17.363], [6.353, 4.378, 18.207], [6.406, 5.276, 15.031], [2.214, 4.148, 15.439], [2.156, 9.654, 19.048], [3.859, 0.28, 23.36], [7.36, 0.28, 23.372], [5.616, 8.016, 23.947], [3.965, 1.091, 21.554], [2.084, 1.629, 19.946], [4.225, 10.001, 14.501], [4.148, 6.407, 16.213], [3.871, 9.202, 24.663], [3.735, 3.928, 17.939], [9.119, 1.612, 23.543], [9.079, 1.932, 17.286], [3.764, 0.299, 19.625], [5.278, 2.642, 17.699], [3.879, 5.575, 22.343], [5.557, 1.95, 19.74], [2.118, 1.616, 23.525], [7.069, 1.436, 17.669], [2.107, 7.109, 22.146], [7.847, 4.13, 14.436], [3.86, 3.65, 21.326], [8.881, 2.732, 19.506], [7.568, 8.879, 20.278], [2.131, 2.68, 21.726], [5.629, 4.588, 22.84], [0.389, 6.313, 20.444], [0.358, 0.278, 23.37], [5.609, 7.108, 22.141], [3.868, 6.761, 24.084], [7.04, 9.348, 15.154], [0.364, 9.198, 24.672], [0.219, 2.472, 15.97], [0.528, 0.278, 19.622], [7.358, 9.201, 24.672], [7.971, 2.505, 15.509], [2.128, 4.586, 22.842], [0.369, 6.757, 24.09], [7.344, 3.74, 21.205], [7.384, 5.572, 22.343], [0.38, 3.63, 21.349], [7.558, 6.136, 20.385], [9.667, 4.839, 14.482], [5.618, 9.681, 22.811], [8.081, 4.572, 19.037], [0.23, 8.861, 20.303], [0.295, 4.421, 15.967], [9.171, 7.588, 20.19], [5.59, 2.685, 21.72], [2.115, 8.011, 23.952], [4.84, 2.541, 15.659], [5.669, 7.161, 18.405], [0.108, 1.072, 21.498], [9.121, 7.105, 22.145], [9.112, 9.675, 22.826], [2.11, 7.787, 20.108], [4.12, 4.786, 14.472], [9.095, 0.258, 18.92], [9.582, 6.849, 17.14], [8.862, 7.618, 16.314], [6.498, 7.429, 16.096], [6.462, 0.853, 14.569], [2.498, 7.025, 18.275], [0.936, 8.124, 13.719], [0.226, 0.047, 16.573], [2.53, 1.664, 15.991], [5.575, 9.857, 19.17], [9.313, 8.98, 14.318], [9.429, 0.111, 16.188], [2.209, 7.727, 15.874], [3.919, 6.227, 20.328], [0.33, 6.39, 16.763], [9.015, 6.533, 18.387], [2.882, 6.568, 13.51], [1.203, 9.892, 15.896], [3.881, 1.106, 17.754]]}, "structure_after_r2SCAN": {"cell_angstrom": [10.5, 10.5, 30.0], "elements": "Si O Si O O O O Si Si Si O Si Si O O O O O Si O O O Si Si O O Si O O Si Si O Si O O O O O Si O O Si O O O O O Si Si O O O O Si Si O O O O O O Si Si O O O O Si O Si O O O Hf Hf O Hf Hf O Hf Hf O O O O O O O O O Hf Hf Hf O O O O O O O Hf Hf Hf Hf O O O O Hf O O O Hf O O Hf O O O O O Hf O O O O O Hf O O O O Hf O Hf Hf Hf Hf O O O O O Hf La O B O La La O O B La O La O La O O O O O O", "tags": "11111001000011011001110101010110000100111000010100101100000111001011101122211121121121111122211112121112121211111212221211212212111211111211122111111111111111111111", "positions_angstrom": [[6.264, 7.219, 9.76], [8.241, 7.117, 13.453], [1.59, 4.106, 10.822], [5.163, 1.321, 10.014], [7.346, 0.366, 10.189], [4.228, 0.771, 6.275], [3.615, 0.023, 8.63], [0.24, 6.558, 10.434], [8.544, 1.323, 6.391], [1.654, 8.799, 6.895], [7.317, 7.693, 6.372], [6.32, 3.353, 6.427], [8.238, 6.518, 11.996], [7.1, 3.2, 10.259], [10.498, 6.438, 8.816], [6.878, 6.884, 11.194], [9.432, 7.217, 11.112], [3.289, 8.769, 6.726], [4.272, 9.977, 7.245], [4.785, 6.599, 9.745], [0.497, 0.641, 12.459], [3.099, 8.949, 12.076], [1.027, 1.058, 6.106], [5.783, 2.728, 9.468], [3.034, 5.487, 8.292], [3.12, 0.95, 12.772], [7.544, 6.204, 7.015], [1.586, 7.303, 10.954], [8.376, 9.32, 8.255], [3.975, 10.022, 12.868], [7.884, 3.345, 11.649], [3.107, 3.1, 7.401], [0.102, 6.146, 7.236], [7.594, 2.522, 5.842], [7.888, 10.376, 5.975], [9.212, 2.411, 11.564], [9.104, 5.886, 6.708], [1.35, 9.315, 8.437], [1.84, 1.3, 11.835], [9.778, 0.208, 10.202], [0.331, 5.057, 11.056], [2.081, 4.222, 7.936], [1.308, 1.248, 7.712], [0.946, 4.78, 6.929], [2.177, 1.953, 5.328], [1.702, 2.902, 11.866], [8.712, 1.345, 8.035], [5.845, 10.368, 10.457], [7.343, 9.203, 6.975], [6.665, 4.953, 6.434], [7.025, 2.962, 12.962], [1.139, 9.95, 5.848], [8.51, 0.023, 12.642], [3.907, 5.286, 9.652], [8.544, 0.18, 9.159], [5.803, 9.532, 7.367], [6.145, 2.661, 7.905], [0.892, 7.412, 6.587], [7.179, 6.339, 8.594], [8.293, 4.886, 11.951], [1.468, 3.589, 9.291], [9.525, 0.823, 11.722], [2.012, 0.276, 8.823], [4.918, 3.121, 5.59], [2.951, 4.998, 10.934], [10.025, 1.533, 5.746], [1.959, 0.812, 10.316], [2.335, 7.523, 12.424], [5.386, 10.249, 12.019], [3.613, 2.255, 6.101], [4.742, 3.923, 9.636], [5.895, 8.845, 9.822], [2.608, 9.487, 22.413], [9.614, 7.815, 23.543], [0.875, 5.379, 21.935], [4.325, 8.644, 20.248], [9.621, 2.536, 21.334], [7.63, 0.274, 19.132], [9.623, 4.389, 22.44], [4.603, 5.568, 17.874], [6.134, 7.816, 19.791], [7.864, 6.57, 23.671], [1.174, 0.644, 17.274], [7.916, 0.958, 21.071], [6.112, 1.423, 23.117], [9.065, 4.117, 16.527], [6.544, 4.274, 17.974], [6.836, 5.12, 14.836], [2.659, 3.944, 14.769], [2.642, 9.439, 18.648], [4.355, 0.088, 22.95], [7.856, 0.087, 22.962], [6.111, 7.824, 23.536], [4.436, 0.901, 21.164], [2.58, 1.426, 19.554], [4.335, 9.823, 14.404], [4.61, 6.236, 15.867], [4.366, 9.01, 24.253], [4.022, 3.714, 17.476], [9.614, 1.419, 23.133], [9.49, 1.798, 16.93], [4.237, 0.073, 19.25], [5.643, 2.48, 17.396], [4.374, 5.382, 21.933], [5.998, 1.717, 19.383], [2.613, 1.423, 23.115], [7.472, 1.352, 17.333], [2.603, 6.916, 21.736], [8.361, 3.91, 14.533], [4.358, 3.461, 20.923], [9.457, 2.866, 18.892], [8.07, 8.701, 19.822], [2.633, 2.484, 21.324], [6.125, 4.396, 22.43], [0.89, 6.138, 20.042], [0.853, 0.085, 22.96], [6.105, 6.915, 21.731], [4.364, 6.568, 23.674], [7.445, 9.291, 15.018], [0.86, 9.005, 24.262], [0.692, 2.576, 15.988], [1.017, 0.104, 19.226], [7.854, 9.008, 24.262], [8.532, 2.032, 15.058], [2.624, 4.393, 22.432], [0.865, 6.564, 23.68], [7.842, 3.515, 20.831], [7.879, 5.38, 21.933], [0.875, 3.438, 20.954], [8.021, 5.96, 19.975], [10.129, 4.524, 13.959], [6.113, 9.488, 22.401], [8.426, 4.513, 18.484], [0.676, 8.687, 19.849], [0.867, 4.396, 15.401], [9.661, 7.391, 19.789], [6.083, 2.496, 21.337], [2.61, 7.819, 23.542], [5.293, 2.44, 15.357], [6.154, 6.958, 18.024], [0.603, 0.9, 21.098], [9.617, 6.912, 21.735], [9.608, 9.483, 22.416], [2.595, 7.586, 19.694], [4.714, 4.666, 14.074], [9.563, 0.29, 18.596], [10.104, 6.697, 16.758], [9.425, 7.572, 16.022], [6.993, 7.288, 15.766], [6.733, 0.709, 14.296], [2.998, 6.838, 17.884], [1.22, 7.725, 13.573], [0.706, -0.112, 16.219], [2.958, 1.607, 15.706], [6.032, 9.633, 18.746], [9.712, 8.942, 14.048], [9.893, -0.023, 15.927], [2.785, 7.708, 15.568], [4.41, 6.03, 19.926], [0.829, 6.194, 16.378], [9.522, 6.319, 17.986], [3.442, 6.604, 13.178], [1.605, 9.782, 15.415], [4.354, 0.884, 17.384]]}, "run_times": ["melt and quench of 2 cells with the learned potential PET-MAD, 64 runs (164 atoms): 2,073 to 5,187 s each on 4 vCPUs (AMD EPYC, Intel Xeon).", "r²SCAN relaxation, 127 runs (164 atoms): 141 to 1,256 s each on 16 vCPUs (AMD EPYC, Intel Xeon).", "HSE06 single point, 4 runs (164 atoms): 614 to 1,033 s each on 16 vCPUs (Intel Xeon)."]}